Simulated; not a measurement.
{"formula": "BaSr3Bi2O", "space_group": "I4mm", "property": "surface energy and band edges", "of": {"face": "(1 0 7)", "terminations": ["half a plane of Sr, with Bi at 0.08 Å beneath it as cut", "half a plane of Sr, with Bi at 0.16 Å beneath it as cut"]}, "method": {"name": "r²SCAN+rVV10 on a slab, with HSE06 for the band edges that are marked so", "program": "dft", "known_error": "We haven't tested such a face's values against measurement."}, "notes": ["The surface stress is rough: in our test on one face of a metal, it went from 0.8 to 1.9 N/m with the mesh and the thickness.", "The cut leaves half of one plane on each side, and a face that ends in a whole plane can have very different values.", "The cut breaks 8.0 Sr–Bi (3.47 to 3.67 Å), 4.0 Ba–Bi (3.42 to 3.63 Å), 2.0 Sr–O (2.53 to 2.57 Å) and 1.0 Ba–O (3.44 Å) bonds per nm², for the two new faces together.", "The slab's two sides differ, so its energy and stress are their means, and any pair of numbers is in the order of the terminations.", "The slab is bare and stoichiometric. A learned potential (PET-OMat) chose its cut and starting positions, from which r²SCAN+rVV10 relaxed it, with its middle held. A reconstruction may have been missed.", "The remaining notes are on the crystal's structure and ground state.", "The ground state's two gaps alone don't show whether spin–orbit coupling has inverted the bands.", "Without spin–orbit coupling, the gap in r²SCAN+rVV10 of a compound of Pb, Bi or Po can be far wider than the real one, as it is in PbTe and Bi₂Te₃.", "With spin–orbit coupling a gap in r²SCAN+rVV10 is usually too narrow, unless the bands are inverted, so it needn't be nearer the real one than the gap without."], "caution": "Some of these results are doubtful; see the notes after them.", "values": {"mean_surface_energy_J_per_m2": 0.79, "ionisation_energy_eV": null, "electron_affinity_eV": null, "mean_tensile_surface_stress_averaged_over_directions_N_per_m": 0.1, "outer_atoms_move_out_from_slab_middle_A": [{"Sr": -0.15}, {"Sr": -0.26}]}, "structure": {"cell": {"a": 5.041, "c": 17.966}, "sites": [["Ba", "2a", 0, 0, 0], ["Sr", "2a", 0, 0, 0.3346], ["Sr", "4b", 0, 0.5, 0.1768], ["Bi", "2a", 0, 0, 0.5391], ["Bi", "2a", 0, 0, 0.8094], ["O", "2a", 0, 0, 0.1913]], "relaxed_in": "r²SCAN+rVV10", "starting_structure": "a calculated one, made by putting other elements into a structure from the Materials Project or the Crystallography Open Database and relaxing it with the learned potential PET-OMat", "slab": {"atoms": 112, "thickness_A": 18.3, "surface_cell": {"a": 10.08, "b": 19.96, "gamma": 97.3}}}, "ground_state": {"method": "r²SCAN+rVV10", "program": "dft", "energy_above_hull_meV_per_atom": 0, "magnetic_order": "none"}, "notes_on_the_results": {"notes": ["Once relaxed, the slab seems to have an electric field inside, which tilts its levels from one face to the other. So its levels are unreliable, and aren't given as values.", "Relaxing forms new Ba–O bonds of 2.51 Å in place of severed ones.", "The slab has next to no gap, because its faces have states of their own or charge passes between them. Moments or a larger reconstruction could open a gap and lower the energy.", "The values leave out spin–orbit coupling, which takes the crystal's gap from 1.04 to 0.52 eV, and can move both band edges. If it inverts the bands, the real face may have states that cross the gap.", "Another cut of this face gives 0.78 J/m², as the mean of its two sides."]}, "run_times": {"this_property": ["The learned potential PET-OMat, first guess at the structure, which DFT may not use (7 atoms): 10 s on 4 vCPUs (AMD EPYC).", "The learned potential PET-OMat, screening and relaxations of candidate slabs, 4 runs (at most 128 atoms): from 33 s (1 face) to 2.4 min (13 faces) on 16 vCPUs, summing to 4.4 min.", "r²SCAN+rVV10 single point, 9 runs: from 8 s (7 atoms, 48 k-points) to 3.4 min (21 atoms, 121 k-points, cell with vacuum) on 4 vCPUs, summing to 7.6 min.", "r²SCAN+rVV10 single point, 5 runs: from 19 s (7 atoms, 968 k-points) to 4.1 min (56 atoms, 33 k-points, cell with vacuum) on 16 vCPUs (AMD EPYC), summing to 10 min.", "r²SCAN+rVV10 relaxation in a fixed cell, 12 runs (cell with vacuum): from 28 s (28 atoms, 6 k-points, 5 steps) to 15 min (112 atoms, 8 k-points, 9 steps) on 16 vCPUs, summing to 39 min.", "r²SCAN+rVV10 single point, 20 runs: from 6 s (14 atoms, 44 k-points) to 15 min (112 atoms, 18 k-points, cell with vacuum) on 16 vCPUs, summing to 62 min.", "r²SCAN+rVV10 single point, 4 runs: from 46 s (21 atoms, 8 k-points, cell with vacuum) to 73 s (28 atoms, 4 k-points, cell with vacuum) on 4 vCPUs (Intel Xeon), summing to 4.2 min.", "r²SCAN+rVV10 single point with band energies, 5 runs (cell with vacuum): from 62 s (42 atoms, 9 k-points, bands at 17 k-points) to 16 min (112 atoms, 18 k-points, bands at 10 k-points) on 16 vCPUs, summing to 31 min.", "HSE06 single point (7 atoms, 64 k-points): 14 s on 16 vCPUs (AMD EPYC).", "r²SCAN+rVV10 single point with band energies, 2 runs (7 atoms, bands at 1 k-point): 5 s (32 k-points) and 10 s (64 k-points) on 4 vCPUs.", "HSE06 single point, 5 runs (cell with vacuum): from 1.8 min (21 atoms, 8 k-points) to 15 min (70 atoms, 4 k-points) on 16 vCPUs, summing to 26 min.", "Together these used 47 vCPU-hours.", "These runs were for 6 cuts of its faces together."]}}